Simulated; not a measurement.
{"formula": "GaAlP2S8", "space_group": "P222", "property": "electric field gradients and quadrupole couplings", "method": {"name": "r²SCAN+rVV10", "program": "dft", "known_error": "In our tests on 74 crystals, 83 quadrupole couplings of various elements lay typically 10% from the measured ones, and within 25% four times in five, though small ones can be far off."}, "notes": ["The gradients are for atoms at rest. Vzz is the tensor's principal value of largest size. A coupling is the size of eQVzz/h, for the isotope's tabulated quadrupole moment Q (Stone, IAEA, INDC(NDS)-0833, 2021). A site's number counts its element's sites in the structure's order.", "The remaining notes are on the crystal's structure and ground state.", "The gap in r²SCAN+rVV10 is typically 20 to 30% too narrow, by our tests."], "caution": "Some of these results are doubtful; see the notes after them.", "structure": {"cell": {"a": 5.649, "b": 5.728, "c": 9.343}, "sites": [["Ga", "1a", 0, 0, 0], ["Al", "1f", 0.5, 0, 0.5], ["P", "1c", 0, 0.5, 0], ["P", "1d", 0, 0, 0.5], ["S", "4u", 0.2128, 0.2781, 0.1168], ["S", "4u", 0.2252, 0.2051, 0.6199]], "relaxed_in": "r²SCAN+rVV10", "starting_structure": "a calculated one, made by putting other elements into a structure from the Materials Project or the Crystallography Open Database and relaxing it with the learned potential PET-OMat"}, "values": {"sites": {"Ga": {"Vzz_1e21_V_per_m2": -3.24, "asymmetry": 0.61, "isotope": "69Ga", "quadrupole_coupling_size_MHz": 13.4, "highest_NQR_line_MHz": 7.11}, "Al": {"Vzz_1e21_V_per_m2": -1.25, "asymmetry": 0.39, "Vzz_axis": "along a", "isotope": "27Al", "quadrupole_coupling_size_MHz": 4.42, "highest_NQR_line_MHz": 1.29}, "P1": {"Vzz_1e21_V_per_m2": 0.34, "asymmetry": 0.37}, "P2": {"Vzz_1e21_V_per_m2": 0.4, "asymmetry": 0.11}, "S1": {"Vzz_1e21_V_per_m2": 17.6, "asymmetry": 0.85, "isotope": "33S", "quadrupole_coupling_size_MHz": 29.6, "highest_NQR_line_MHz": 16.5}, "S2": {"Vzz_1e21_V_per_m2": 18.4, "asymmetry": 0.44, "isotope": "33S", "quadrupole_coupling_size_MHz": 30.8, "highest_NQR_line_MHz": 15.9}}}, "ground_state": {"method": "r²SCAN+rVV10", "program": "dft", "energy_above_hull_meV_per_atom": 38, "magnetic_order": "none"}, "notes_on_the_results": {"notes": ["By Löwdin's projections, Al's p orbital along the axis of Vzz holds 0.51 electrons, and the two across it 0.53 each on average. These counts move charge from anions to cations, so they compare only between sites with like neighbours, and to about 0.03 electron. In our tests an imbalance of under 0.2 electron followed the gradient poorly.", "Where the asymmetry is near 1, Vzz's sign and axis say little.", "The remaining notes are on the crystal's structure and ground state.", "The crystal's relaxation moved far from the starting structure."]}, "run_times": {"this_property": ["r²SCAN+rVV10 single point with electric field gradients (12 atoms, 120 k-points): 20 s on 4 vCPUs (AMD EPYC).", "r²SCAN+rVV10 single point (12 atoms, 120 k-points): 40 s on 4 vCPUs (AMD EPYC).", "Together these used 4.0 vCPU-minutes."]}}